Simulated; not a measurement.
{"molecule": "TaMe5", "what": "The cross section and rate for the ionisation of pentamethyltantalum by electrons, with its polarisability, in the gas", "formula": "C5H15Ta", "ligands": {"Me": "methyl"}, "about": "Each species is calculated as one molecule in vacuum, in its lowest form found. Molecules are chosen to fill series, and some have never been made.", "series": ["The ions of MMe5, in the gas", "The ions of TaX5, in the gas", "The ions of TaMeₙ, in the gas", "The ions of TaMe₅₋ₙClₙ, in the gas"], "method": {"structure": "The lowest form found of the neutral, a singlet, from starts that the learned potential OrbMol-v2 proposed. It was relaxed in ωB97X-D3(BJ), in PySCF.", "cross_section": "The binary-encounter-Bethe (BEB) model of Kim and Rudd (Phys. Rev. A 50, 3954), a formula with no fitted constant, on the binding and kinetic energies of Hartree–Fock orbitals from PySCF 2.15.1. Those are in def2-TZVP. The level with the largest share (100%) of the orbital that ωB97X-D3(BJ)'s ion lacks is moved to ωB97M-V's vertical ionisation energy, as is any that lies above that, and the others keep Hartree–Fock's energies, which are often too deep. The rates depend strongly on those levels, so they're rougher than the peak. It's the total over all the ions that a collision gives, but leaves out excitation followed by autoionisation. Orbitals of like energies are listed together. Atoms beyond Ne have that basis uncontracted, and SBKJC core potentials, after Huo and Kim (Chem. Phys. Lett. 319, 576). Ionisation from those cores is left out.", "on_G₀W₀'s_levels": "The same sum, on ωB97X-D3(BJ)'s orbitals in that basis, with their binding energies from PySCF's G₀W₀ (density-fitted, by analytic continuation), and with no level moved. Each estimates a band of the photoelectron spectrum, without spin–orbit coupling, though beyond about 20 eV a real band often breaks up into satellites. Levels that DFT puts deeper than 40 eV only keep DFT's energies, and are marked so. A level's make-up is Löwdin's, in the free atoms' orbitals.", "dipole_and_polarisability": "ωB97M-V without its VV10 term, in PySCF, with all electrons in x2c-TZVPPall and diffuse functions. The polarisability is the electronic part alone, from the dipole in small static fields."}, "checks_against_measurements": ["On 1 measured peak cross section of a transition metal's compound, BEB on Hartree–Fock's levels is off by 0.30 Å² (2.0%), but that is too few to judge. BEB on G₀W₀'s levels is off by 9.7%.", "The rates, and the cross sections away from the peak, aren't checked.", "On 23 measured first photoelectron bands of transition metals' compounds (mostly closed shells), G₀W₀ is off by a mean of 0.25 eV (2.6%) and at most 0.7 eV, which passes the limit of 5% that was set beforehand. Their deeper levels aren't checked.", "On 16 measured polarisabilities (of hydrides, halides, three metallocenes and OsO4), ωB97M-V is off by a mean of 0.31 Å³ (3.6%), which passes the limit of 6% that was set beforehand, as do its trends. It had no case like this one, so this counts as unchecked."], "vertical_ionisation_energy_eV": {"ωB97M-V": 8.96, "PBE0-D3(BJ)": 8.65, "r²SCAN-D4": 8.46, "B2GP-PLYP-D3(BJ)": 8.84, "CCSD(T)": 8.99}, "Hartree–Fock_orbitals_[binding_eV,kinetic_eV,electrons]": [[10.1, 33.5, 4, "moved to the ionisation energy"], [11.3, 33.5, 2], [11.6, 33.0, 2], [12.7, 26.1, 2], [13.3, 28.3, 2], [14.1, 26.7, 2], [14.5, 25.3, 8], [15.3, 24.0, 6], [15.7, 22.2, 2], [24.4, 33.6, 6], [25.3, 32.0, 4], [49.8, 46.5, 6], [88.8, 36.1, 2], [304.5, 435.9, 10]], "BEB_cross_section_Å²": {"10 eV": 0.35, "12 eV": 1.13, "15 eV": 3.05, "20 eV": 8.01, "30 eV": 14.6, "50 eV": 19.6, "70 eV": 20.6, "100 eV": 19.8, "200 eV": 15.5, "500 eV": 8.95, "1000 eV": 5.4}, "its_peak": {"eV": 70, "Å²": 20.6}, "BEB_rate_coefficient_for_Maxwellian_electrons_m³_per_s": {"kT = 2 eV": {"value": 6.3e-16, "with_the_methods'_highest_and_lowest_ionisation_energies": [6.1e-16, 8.1e-16]}, "kT = 3 eV": {"value": 4.7e-15, "with_the_methods'_highest_and_lowest_ionisation_energies": [4.6e-15, 5.4e-15]}, "kT = 5 eV": {"value": 2.9e-14, "with_the_methods'_highest_and_lowest_ionisation_energies": [2.9e-14, 3.2e-14]}, "kT = 10 eV": {"value": 1.5e-13, "with_the_methods'_highest_and_lowest_ionisation_energies": [1.5e-13, 1.5e-13]}}, "on_G₀W₀'s_levels": {"G₀W₀_levels_[binding_eV,kinetic_eV,electrons,make-up]": [[9.2, 34.6, 4, "68% C 2p"], [10.2, 34.6, 2, "51% C 2p, 37% Ta 5d"], [10.4, 34.0, 2, "68% C 2p, 21% Ta 5d"], [11.6, 26.3, 2, "73% C 2p"], [12.5, 29.0, 2, "57% C 2p, 42% H 1s"], [13.1, 27.4, 2, "57% C 2p, 36% H 1s"], [13.5, 25.9, 8, "58% C 2p, 38% H 1s"], [14.2, 24.4, 6, "57% C 2p, 36% H 1s"], [14.6, 22.5, 2, "56% C 2p, 33% H 1s"], [21.2, 34.4, 6, "51% C 2s, 41% H 1s"], [22.0, 32.6, 4, "51% C 2s, 40% H 1s"], [45.0, 46.4, 6, "97% Ta 5p", "DFT's"], [79.4, 36.5, 2, "95% Ta 5s", "DFT's"], [278.6, 435.5, 10, "99% C 1s", "DFT's"]], "BEB_cross_section_Å²": {"10 eV": 0.25, "12 eV": 1.34, "15 eV": 4.12, "20 eV": 9.7, "30 eV": 17.0, "50 eV": 22.2, "70 eV": 23.0, "100 eV": 22.0, "200 eV": 17.0, "500 eV": 9.79, "1000 eV": 5.89}, "its_peak": {"eV": 68, "Å²": 23.0}, "BEB_rate_coefficient_for_Maxwellian_electrons_m³_per_s": {"kT = 2 eV": 7.3e-16, "kT = 3 eV": 5.7e-15, "kT = 5 eV": 3.5e-14, "kT = 10 eV": 1.7e-13}, "agreement": "Its first level, at 9.19 eV, is 1% above ωB97M-V's vertical ionisation energy without its spin–orbit shift. Its peak is 12% above that on Hartree–Fock's levels, and its rate at kT = 3 eV is 21% above theirs."}, "in_ωB97M-V": {"dipole_moment_D": 1.44, "mean_polarisability_Å³": 17.2}, "atoms_in_ωB97X-D3(BJ)_Å": "Ta 0.000 0.000 0.000; C 0.081 1.232 1.791; H -0.444 2.189 1.626; H 1.106 1.460 2.127; H -0.431 0.701 2.614; C -2.011 -0.549 -0.500; H -2.029 -1.451 -1.138; H -2.525 0.263 -1.047; H -2.599 -0.767 0.410; C 0.607 1.864 -0.942; H 0.608 1.763 -2.041; H -0.120 2.652 -0.675; H 1.605 2.212 -0.632; C 1.442 -0.824 -1.404; H 2.475 -0.476 -1.236; H 1.444 -1.927 -1.368; H 1.148 -0.518 -2.424; C 0.917 -1.458 1.328; H 0.391 -1.493 2.298; H 0.833 -2.456 0.860; H 1.985 -1.271 1.526", "run_times": ["ωB97X-D3(BJ) relaxations of a neutral species, with its vibrations, and its single points in four functionals and with spin–orbit coupling, and its ions at that structure, its Hartree–Fock orbitals and its dipole in small fields, in PySCF (21 atoms): 1,001 s on 8 vCPUs (Intel Xeon).", "ωB97X-D3(BJ) single points of a neutral and its cation, with the neutral's Hartree–Fock orbitals and G0W0 levels, in PySCF (21 atoms): 84 s on 8 vCPUs (AMD EPYC)."]}